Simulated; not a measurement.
{"formula": "HgB4O7", "space_group": "Pmn2_1", "property": "electronic permittivity and Born charges", "method": {"name": "HSE06 perturbation theory, with the ions held, on the structure from r²SCAN", "program": "dft", "known_error": "In our tests of HSE06 on 19 crystals without moments, the electronic permittivity was typically 2% from the measured one, and at worst 35% too low."}, "notes": ["The indices and the reflectance, at normal incidence, hold well below the gap and above the vibrations, and the polarisability is by Clausius and Mossotti's relation. A single permittivity is a mean over directions, and the single index and the reflectance follow from the mean electronic permittivity. The principal indices are listed lowest first, and the birefringence is their spread.", "Tensors have x along a and y in the plane of a and b, and a Born tensor is that of the atom at its site's listed position, with a row for each direction of the field. An element's sites are numbered in the structure's order.", "The structure's stability wasn't tested in HSE06.", "The values leave out spin–orbit coupling.", "The remaining notes are on the crystal's structure and ground state.", "The measured crystal that matches it was made under high pressure, and may be only metastable at normal pressure.", "A real form can lie above another if it is made at high pressure or temperature. DFT can also misrank two forms, as r²SCAN puts rutile above anatase, and hcp Co above bcc.", "The gap in r²SCAN is typically 20 to 30% too narrow, by our tests."], "structure": {"cell": {"a": 10.678, "b": 4.39, "c": 4.193}, "sites": [["Hg", "2a", 0, 0.1805, 0], ["B", "4b", 0.1204, 0.6734, 0.4933], ["B", "4b", 0.249, 0.8258, 0.9717], ["O", "2a", 0, 0.7742, 0.3846], ["O", "4b", 0.1343, 0.7287, 0.8321], ["O", "4b", 0.1398, 0.3535, 0.4192], ["O", "4b", 0.2227, 0.8646, 0.3283]], "relaxed_in": "r²SCAN", "starting_structure": "a measured one from the Crystallography Open Database"}, "values": {"electronic_permittivity": 3.66, "refractive_index": 1.91, "principal_refractive_indices": [1.903, 1.916, 1.921], "birefringence": 0.017, "reflectance_below_the_gap": 0.098, "electronic_polarisability_Å3_per_formula_unit": 11.0, "electronic_permittivity_tensor": [[3.62, 0, 0], [0, 3.69, 0], [0, 0, 3.67]], "born_charges_e": [{"site": "Hg", "mean": 2.95, "tensor": [[2.8, 0, 0], [0, 3.07, 0.07], [0, 0.1, 2.98]]}, {"site": "B1", "mean": 2.57, "tensor": [[2.49, 0.08, 0], [-0.09, 2.71, 0.17], [0.08, 0.06, 2.51]]}, {"site": "B2", "mean": 2.54, "tensor": [[2.94, -0.14, -0.02], [-0.21, 2.21, 0.02], [-0.08, 0.04, 2.46]]}, {"site": "O1", "mean": -1.79, "tensor": [[-2.46, 0, 0], [0, -1.47, 0.24], [0, 0.25, -1.45]]}, {"site": "O2", "mean": -1.89, "tensor": [[-1.97, -0.09, -0.36], [-0.13, -1.56, -0.38], [-0.28, -0.31, -2.14]]}, {"site": "O3", "mean": -1.94, "tensor": [[-2.01, 0.45, -0.14], [0.5, -2.34, -0.19], [-0.19, -0.17, -1.48]]}, {"site": "O4", "mean": -1.85, "tensor": [[-1.61, -0.42, 0.37], [-0.38, -1.83, -0.16], [0.33, -0.13, -2.11]]}]}, "ground_state": {"method": "r²SCAN", "program": "dft", "energy_above_hull_meV_per_atom": 34, "magnetic_order": "none"}, "notes_on_the_results": {"notes": ["The remaining notes are on the crystal's structure and ground state.", "The crystal lies 34 meV per atom above another structure of this formula, one from the Materials Project in space group Pbca."]}, "run_times": {"this_property": ["HSE06 single point (24 atoms, 24 k-points): 18 s on 16 vCPUs (AMD EPYC).", "HSE06 DFPT permittivity and Born charges with their ground state (24 atoms, 24 k-points, further k-points of its own for the field's response): 88 s on 16 vCPUs (AMD EPYC).", "Together these used 28 vCPU-minutes."]}}